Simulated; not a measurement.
{"formula": "La2MgSnO6", "space_group": "P2_1/c", "property": "phonon spectrum", "method": {"name": "harmonic phonons by finite displacements in r²SCAN", "program": "The DFT code for the forces and phonopy 4.13 for the interpolation, with our own scripts for the force constants and sums", "known_error": "In our tests of r²SCAN on insulators without moments, the highest optical frequency at Γ, without any longitudinal shift, was typically 1.3% from the measured one (91 crystals) and the entropy at 298 K 1.2% (62), with nine in ten within about 6 and 4%, but one soft polar mode was 30% too low."}, "notes": ["The force constants are from frozen waves at 8 distinct wavevectors, on a superlattice that is at least 11 Å across.", "The LO–TO splitting is from Born charges and ε∞ found by perturbation theory with r²SCAN.", "The sums over the modes are given whether or not the crystal survives to each temperature, and leave out anharmonicity and thermal expansion.", "An instability between the calculated wavevectors could be missed, as could a weak one to a uniform strain.", "The Debye temperature is that of a Debye spectrum with the same mean frequency, and can lie far from the usual one, which rests on the sound waves.", "The dispersion's lines are in the reciprocal axes of the conventional cell, and run from Γ up to the wave that doubles the primitive cell. A point with * is interpolated, which is least sure for the lowest branches, and can make a real mode imaginary. At ζ = 0 the longitudinal modes have their shift for that direction.", "Wavevectors q are in the reciprocal axes of the conventional cell.", "The values leave out spin–orbit coupling.", "The remaining notes are on the crystal's structure and ground state.", "The gap in r²SCAN is typically 20 to 30% too narrow, by our tests."], "caution": "The crystal's structure or ground state is in some doubt; see the notes after the results.", "values": {"has_imaginary_modes": false, "highest_frequency_cm-1": 658, "optical_frequencies_at_gamma_cm-1": [86, 94, 106, 112, 112, 126, 130, 143, 148, 152, 157, 157, 164, 166, 170, 184, 192, 203, 249, 256, 258, 263, 267, 278, 280, 299, 308, 309, 321, 325, 332, 333, 341, 348, 351, 353, 358, 372, 402, 404, 407, 412, 443, 459, 468, 474, 500, 505, 559, 561, 563, 568, 582, 588, 597, 645, 655], "frequencies_at_zone_boundary_cm-1": {"q = (0, 0, 1/2)": [67, 67, 69, 69, 104, 104, 110, 110, 124, 124, 129, 129, 152, 152, 159, 159, 187, 187, 196, 196, 217, 217, 263, 263, 266, 266, 288, 288, 307, 307, 309, 309, 329, 329, 343, 343, 353, 353, 357, 357, 404, 404, 411, 411, 455, 455, 482, 482, 498, 498, 512, 512, 561, 561, 582, 582, 626, 626, 653, 653], "q = (1/2, 1/2, 1/2)": [70, 70, 87, 87, 94, 94, 102, 102, 106, 106, 145, 145, 162, 162, 171, 171, 184, 184, 206, 206, 239, 239, 249, 249, 268, 268, 290, 290, 291, 291, 313, 313, 334, 334, 336, 336, 354, 354, 360, 360, 395, 395, 404, 404, 453, 453, 500, 500, 508, 508, 564, 564, 569, 569, 577, 577, 604, 604, 642, 642], "q = (0, 1/2, 1/2)": [75, 75, 84, 84, 86, 86, 102, 102, 116, 116, 134, 134, 168, 168, 183, 183, 194, 194, 196, 196, 209, 209, 254, 254, 277, 277, 287, 287, 304, 304, 328, 328, 334, 334, 345, 345, 355, 355, 373, 373, 375, 375, 394, 394, 471, 471, 492, 492, 514, 514, 533, 533, 536, 536, 549, 549, 642, 642, 654, 654], "q = (1/2, 0, 1/2)": [79, 79, 83, 83, 94, 94, 111, 111, 116, 116, 134, 134, 158, 158, 172, 172, 182, 182, 195, 195, 218, 218, 239, 239, 260, 260, 280, 280, 307, 307, 313, 313, 334, 334, 344, 344, 355, 355, 366, 366, 380, 380, 388, 388, 476, 476, 500, 500, 510, 510, 531, 531, 542, 542, 567, 567, 638, 638, 655, 655], "q = (1/2, 0, 0)": [80, 81, 88, 95, 97, 97, 104, 107, 112, 114, 114, 131, 160, 167, 173, 179, 181, 183, 193, 198, 207, 224, 234, 239, 260, 266, 282, 284, 301, 307, 313, 318, 321, 343, 345, 349, 350, 351, 363, 368, 371, 379, 387, 398, 479, 490, 494, 500, 510, 523, 525, 536, 540, 541, 544, 551, 640, 645, 657, 658], "q = (0, 1/2, 0)": [80, 80, 86, 86, 98, 98, 109, 109, 117, 117, 125, 125, 157, 157, 182, 182, 189, 189, 199, 199, 218, 218, 254, 254, 277, 277, 290, 290, 294, 294, 323, 323, 339, 339, 343, 343, 357, 357, 373, 373, 385, 385, 392, 392, 465, 465, 496, 496, 500, 500, 533, 533, 549, 549, 564, 564, 636, 636, 650, 650], "q = (1/2, 1/2, 0)": [82, 82, 84, 84, 96, 96, 97, 97, 113, 113, 130, 130, 174, 174, 180, 180, 189, 189, 210, 210, 216, 216, 244, 244, 274, 274, 289, 289, 294, 294, 308, 308, 331, 331, 339, 339, 364, 364, 376, 376, 381, 381, 387, 387, 481, 481, 491, 491, 520, 520, 530, 530, 566, 566, 572, 572, 620, 620, 645, 645]}, "dispersion_cm-1": {"(ζ, 0, 0)": {"ζ = 0": [0, 0, 0, 86, 94, 106, 112, 113, 126, 130, 143, 148, 152, 157, 164, 165, 170, 184, 192, 199, 203, 249, 256, 258, 263, 272, 280, 295, 299, 308, 309, 321, 325, 332, 334, 341, 348, 353, 354, 372, 402, 404, 407, 412, 443, 459, 468, 474, 500, 505, 520, 559, 561, 563, 570, 582, 597, 645, 649, 655], "ζ = 1/4*": [58, 59, 84, 87, 99, 100, 103, 116, 118, 126, 130, 135, 154, 161, 165, 166, 177, 187, 189, 191, 208, 239, 243, 250, 263, 271, 279, 286, 293, 306, 318, 322, 322, 336, 343, 346, 350, 356, 357, 364, 387, 395, 397, 403, 457, 468, 488, 497, 498, 514, 520, 543, 552, 555, 561, 562, 626, 647, 650, 657], "ζ = 1/2": [80, 81, 88, 95, 97, 97, 104, 107, 112, 114, 114, 131, 160, 167, 173, 179, 181, 183, 193, 198, 207, 224, 234, 239, 260, 266, 282, 284, 301, 307, 313, 318, 321, 343, 345, 349, 350, 351, 363, 368, 371, 379, 387, 398, 479, 490, 494, 500, 510, 523, 525, 536, 540, 541, 544, 551, 640, 645, 657, 658]}, "(0, ζ, 0)": {"ζ = 0": [0, 0, 0, 87, 94, 106, 112, 114, 126, 130, 143, 148, 157, 157, 162, 164, 166, 182, 192, 198, 203, 250, 256, 258, 263, 267, 278, 299, 299, 309, 317, 325, 332, 333, 336, 344, 348, 351, 358, 372, 399, 402, 407, 412, 443, 459, 468, 474, 475, 500, 511, 559, 561, 568, 582, 588, 597, 645, 645, 655], "ζ = 1/4*": [46, 53, 67, 90, 100, 109, 109, 110, 120, 125, 127, 137, 153, 162, 169, 173, 182, 186, 192, 198, 206, 237, 250, 260, 270, 276, 283, 294, 299, 302, 316, 332, 333, 337, 340, 344, 346, 355, 361, 373, 389, 401, 401, 407, 444, 474, 475, 478, 496, 507, 512, 533, 562, 566, 571, 576, 618, 643, 646, 654], "ζ = 1/2": [80, 80, 86, 86, 98, 98, 109, 109, 117, 117, 125, 125, 157, 157, 182, 182, 189, 189, 199, 199, 218, 218, 254, 254, 277, 277, 290, 290, 294, 294, 323, 323, 339, 339, 343, 343, 357, 357, 373, 373, 385, 385, 392, 392, 465, 465, 496, 496, 500, 500, 533, 533, 549, 549, 564, 564, 636, 636, 650, 650]}, "(0, 0, ζ)": {"ζ = 0": [0, 0, 0, 86, 94, 106, 112, 112, 126, 130, 143, 152, 155, 157, 164, 166, 170, 184, 192, 195, 203, 249, 256, 258, 264, 267, 280, 299, 299, 308, 309, 321, 325, 333, 338, 341, 348, 353, 358, 371, 402, 404, 407, 412, 443, 459, 468, 474, 494, 500, 505, 559, 561, 563, 582, 586, 597, 641, 645, 655], "ζ = 1/4*": [36, 38, 60, 86, 88, 102, 112, 116, 122, 126, 139, 146, 153, 154, 159, 163, 178, 189, 191, 197, 204, 239, 256, 259, 266, 269, 282, 296, 303, 304, 311, 320, 324, 332, 339, 343, 350, 354, 356, 365, 401, 407, 407, 413, 446, 458, 474, 482, 494, 496, 503, 544, 560, 562, 580, 584, 610, 637, 648, 655], "ζ = 1/2": [67, 67, 69, 69, 104, 104, 110, 110, 124, 124, 129, 129, 152, 152, 159, 159, 187, 187, 196, 196, 217, 217, 263, 263, 266, 266, 288, 288, 307, 307, 309, 309, 329, 329, 343, 343, 353, 353, 357, 357, 404, 404, 411, 411, 455, 455, 482, 482, 498, 498, 512, 512, 561, 561, 582, 582, 626, 626, 653, 653]}}, "density_of_states": {"bin_width_cm-1": 40, "percent_of_modes": [0, 3, 12, 5, 11, 4, 7, 9, 11, 8, 1, 3, 7, 6, 4, 3, 4]}, "mean_frequency_cm-1": 318, "mean_frequency_by_element_cm-1": {"La": 131, "Mg": 331, "Sn": 222, "O": 395}, "debye_temperature_of_the_mean_frequency_K": 610, "widest_gap_cm-1": 28, "branch_groups": [{"branches": 44, "range_cm-1": [0, 413], "kinetic_energy_percent": {"O": 48, "La": 27, "Mg": 13, "Sn": 13}}, {"branches": 12, "range_cm-1": [441, 588], "kinetic_energy_percent": {"O": 94}}, {"branches": 4, "range_cm-1": [597, 658], "kinetic_energy_percent": {"O": 94}}], "zero_point_energy_meV_per_atom": 59.2, "vibrational_free_energy_meV_per_atom": {"50 K": 59, "100 K": 57, "200 K": 47, "298 K": 29, "600 K": -64, "1000 K": -244}, "vibrational_entropy_J_per_K_mol_atoms": {"50 K": 1.4, "100 K": 5.4, "200 K": 14.1, "298 K": 21.3, "600 K": 36.8, "1000 K": 49.0}, "isochoric_heat_capacity_J_per_K_mol_atoms": {"50 K": 3.3, "100 K": 8.7, "200 K": 16.3, "298 K": 20.0, "600 K": 23.5, "1000 K": 24.4}, "isochoric_specific_heat_at_298_K_J_per_g_K": 0.388, "mean_on_site_force_constant_N_per_m": {"La": 185, "Mg": 167, "Sn": 456, "O": 168}, "rms_displacement_along_one_axis_at_298_K_Å": {"La": 0.072, "Mg": 0.069, "Sn": 0.056, "O": 0.083}, "rms_displacement_along_one_axis_at_0_K_Å": {"La": 0.033, "Mg": 0.048, "Sn": 0.029, "O": 0.057}, "rms_displacement_by_axis_at_298_K_Å": {"La": {"a": 0.071, "b": 0.073, "c": 0.071}, "Mg": {"a": 0.069, "b": 0.07, "c": 0.068}, "Sn": {"a": 0.056, "b": 0.056, "c": 0.056}, "O": {"a": 0.082, "b": 0.085, "c": 0.083}}}, "measured": ["Measured: highest zone-centre phonon 668.6 cm⁻¹ (powder, Raman)."], "structure": {"cell": {"a": 5.64, "b": 5.732, "c": 9.804, "beta": 124.98}, "sites": [["La", "4e", 0.2389, 0.0412, 0.7496], ["Mg", "2a", 0, 0, 0], ["Sn", "2d", 0.5, 0, 0.5], ["O", "4e", 0.1613, 0.2066, 0.4519], ["O", "4e", 0.245, 0.7097, 0.4507], ["O", "4e", 0.3426, 0.0268, 0.2516]], "relaxed_in": "r²SCAN", "starting_structure": "a calculated one from the Materials Project"}, "ground_state": {"method": "r²SCAN", "program": "dft", "energy_above_hull_meV_per_atom": 0, "magnetic_order": "none"}, "notes_on_the_results": {"notes": ["The optical frequencies at Γ are without the shift of the longitudinal modes, which takes none above the highest.", "The zone's boundary is listed only where a wave doubles the cell. The softest mode there has 64% of its kinetic energy on La, 20% on Sn and 13% on O, and moves the atoms mostly along a. La moves furthest.", "The remaining notes are on the crystal's structure and ground state.", "Learned potentials relaxed some other structures of this formula and put them higher, and DFT didn't calculate them, so one may still be lower."]}, "run_times": {"this_property": ["r²SCAN single point, 37 runs (20 atoms, 32 k-points): 18 to 26 s each on 4 vCPUs (AMD EPYC), summing to 13 min.", "r²SCAN single point, 108 runs (40 atoms, 16 k-points): 10 to 19 s each on 16 vCPUs (AMD EPYC), summing to 25 min.", "r²SCAN DFPT permittivity and Born charges with their ground state (20 atoms, 36 k-points, further k-points of its own for the field's response): 18 s on 4 vCPUs (AMD EPYC 9R05).", "phonopy, phonon spectrum and thermal properties from given force constants (20 atoms): 7 s on 4 vCPUs (AMD EPYC).", "phonopy, phonon density of states from given force constants (20 atoms): 3 s on 4 vCPUs (AMD EPYC).", "phonopy, phonon dispersion from given force constants (20 atoms): 3 s on 4 vCPUs (AMD EPYC).", "Together these used 7.5 vCPU-hours."]}}